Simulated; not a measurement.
{"formula": "Sr3VO6", "space_group": "Cmc2_1", "property": "surface energy and band edges", "of": {"face": "(0 1 0)", "terminations": ["2 O, with O at 0.62 Å, V at 0.75 Å and 3 Sr at 1.84 Å beneath it as cut", "2 O, with O at 0.61 Å, V at 0.74 Å and 2 Sr at 1.79 Å beneath it as cut"]}, "method": {"name": "r²SCAN on a slab", "program": "dft", "known_error": "Magnets with a gap are untested, and on ten faces of other crystals ionisation energies were on average 0.8 eV too low in r²SCAN and 0.4 eV off in HSE06, and up to 1.7 and 1.1 too low."}, "notes": ["Those differ slightly, which adds to the error of any difference between the runs, and can by itself fail a check.", "The slab was started in the crystal's magnetic order, and no other was tried at the face.", "The band edges are the crystal's own, and leave out the face's states in the gap, which either side may hold.", "The moments are sizes, for each element's outermost atoms, however deep those lie. Each is within a sphere whose radius is about 0.4 of its atom's shortest bond, so a change in that bond at the face changes the value by that alone.", "The cut isn't flat, but goes round some atoms.", "The cut breaks 18.6 Sr–O (2.54 to 2.81 Å) bonds per nm², for the two new faces together.", "The slab's two sides differ, so its energy and stress are their means, and any pair of numbers is in the order of the terminations.", "The slab's atoms weren't shaken in DFT, so any distortion that orders the orbitals at the face may have been missed. In our tests with a U on six faces whose ions have a choice of orbitals, shaking lowered two surface energies, by 12 and 23%.", "The slab is bare and stoichiometric. A learned potential (PET-OMat) chose its cut and starting positions, from which r²SCAN relaxed it, with its middle held. A reconstruction may have been missed.", "The remaining notes are on the crystal's structure and ground state.", "Where the moments lie on non-metals, the gap in r²SCAN can be far narrower than a hybrid functional's.", "r²SCAN can choose the wrong magnetic order, or give one to a crystal that really has none."], "caution": "The crystal's structure or ground state is in some doubt; see the notes after the results.", "structure": {"cell": {"a": 9.893, "b": 12.388, "c": 5.439}, "sites": [["Sr", "4a", 0, 0.1039, 0], ["Sr", "8b", 0.1938, 0.3912, 0.0339], ["V", "4a", 0, 0.3047, 0.5765], ["O", "4a", 0, 0.2939, 0.2601], ["O", "4a", 0, 0.4353, 0.6798], ["O", "8b", 0.1382, 0.2445, 0.7071], ["O", "8b", 0.1626, 0.0091, 0.2682]], "relaxed_in": "r²SCAN", "starting_structure": "a calculated one from the Alexandria database", "slab": {"atoms": 120, "thickness_A": 18.6, "surface_cell": {"a": 9.89, "b": 10.88, "gamma": 90.0}}}, "values": {"mean_surface_energy_J_per_m2": 0.83, "ionisation_energy_eV": [6.45, 6.45], "electron_affinity_eV": [5.07, 5.07], "empty_surface_states_below_conduction_bottom_eV": 0.25, "mean_tensile_surface_stress_averaged_over_directions_N_per_m": -0.5, "outer_atoms_move_out_from_slab_middle_A": [{"O": -0.32}, {"O": -0.28}], "moment_within_spheres_of_topmost_atoms_μB": [{"O": 0.0}, {"O": 0.0}], "their_moment_within_spheres_in_the_crystal_μB": [{"O": 0.0}, {"O": 0.0}]}, "ground_state": {"method": "r²SCAN", "program": "dft", "energy_above_hull_meV_per_atom": 79, "magnetic_order": "antiferromagnetic"}, "notes_on_the_results": {"notes": ["A calculation of the band edges in HSE06 failed.", "The remaining notes are on the crystal's structure and ground state.", "In its magnetic order, a distortion strains the crystal by up to 0.4% and shifts atoms by up to 0.08 Å, which is averaged out in the structure that is given."]}, "run_times": {"this_property": ["The learned potential PET-OMat, first guess at the structure, which DFT may not use (40 atoms): 12 s on 4 vCPUs (AMD EPYC).", "The learned potential PET-OMat, screening and relaxations of candidate slabs, 4 runs: from 2.9 min (at most 96 atoms, 1 face) to 11 min (at most 200 atoms, 7 faces) on 16 vCPUs (AMD EPYC), summing to 22 min.", "r²SCAN single point, with its SCF unconverged, 4 runs (200 atoms, 6 k-points, spin-polarised, cell with vacuum): 78 min to 3.0 h each on 32 vCPUs (AMD EPYC), summing to 8.2 h.", "r²SCAN single point, with its SCF unconverged (120 atoms, 6 k-points, spin-polarised, cell with vacuum): 48 min on 16 vCPUs (AMD EPYC).", "r²SCAN single point, out of memory, 2 runs (200 atoms, 6 k-points, spin-polarised, cell with vacuum): 4 to 5 s each on 32 vCPUs (AMD EPYC).", "r²SCAN single point, 12 runs (spin-polarised): from 43 s (40 atoms, 24 k-points) to 9.7 min (40 atoms, 330 k-points) on 16 vCPUs (AMD EPYC), summing to 35 min.", "r²SCAN single point (120 atoms, 30 k-points, spin-polarised, cell with vacuum): 8.9 min on 32 vCPUs (AMD EPYC).", "r²SCAN relaxation in a fixed cell, 2 runs (spin-polarised, cell with vacuum): 22 min (80 atoms, 4 k-points, 7 steps) and 65 min (120 atoms, 9 k-points, 5 steps) on 16 vCPUs (AMD EPYC).", "r²SCAN single point with band energies, 3 runs (spin-polarised): from 25 s (40 atoms, 16 k-points, bands at 1 k-point) to 8.4 min (120 atoms, 9 k-points, bands at 14 k-points, cell with vacuum) on 16 vCPUs (AMD EPYC), summing to 16 min.", "HSE06 single point with band energies (40 atoms, 16 k-points, bands at 1 k-point, spin-polarised): 2.3 min on 32 vCPUs (AMD EPYC).", "HSE06 single point (80 atoms, 4 k-points, spin-polarised, cell with vacuum): 2.6 h on 32 vCPUs (AMD EPYC).", "r²SCAN single point (120 atoms, 6 k-points, spin-polarised, cell with vacuum): 47 min on 32 vCPUs (AMD EPYC).", "r²SCAN relaxation in a fixed cell, 2 runs (spin-polarised, cell with vacuum, 6 steps): 2.0 min (80 atoms, 4 k-points) and 6.6 min (120 atoms, 9 k-points) on 16 vCPUs (AMD EPYC).", "HSE06 single point, unfinished (80 atoms, 4 k-points, spin-polarised, cell with vacuum): 5.0 h on 32 vCPUs (AMD EPYC).", "Together these used 595 vCPU-hours.", "These runs were for 4 cuts of its faces together."]}}